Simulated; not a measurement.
{"formula": "C16H16CaO5S", "space_group": "Cmc2_1", "property": "effective masses", "method": {"name": "r²SCAN+rVV10 without spin–orbit coupling or phonons, as the bare bands' conductivity masses, averaged over each edge's carriers at 300 K", "program": "The DFT code and BoltzTraP2 26.3.1"}, "notes": ["A carrier's mass is the harmonic mean over directions.", "The distance to the next band is the least at one k-point, among the states within 0.1 eV of the edge.", "A density-of-states mass gives the effective density of states at 300 K, and can lie under the conductivity mass where a band isn't parabolic.", "Values are capped at 50 mₑ. A heavier mass is only rough, and the interpolation's noise can make it far too light.", "Coordinates of k are in the reciprocal axes of the conventional cell.", "The remaining notes are on the crystal's structure and ground state.", "The gap in r²SCAN+rVV10 is typically 20 to 30% too narrow, by our tests."], "caution": "Some of these results are doubtful; see the notes after them.", "structure": {"cell": {"a": 24.606, "b": 9.43, "c": 6.84}, "sites": [["Ca", "4a", 0, 0.0609, 0.0113], ["H", "8b", 0.0519, 0.3948, 0.1508], ["H", "8b", 0.0518, 0.4733, 0.8431], ["H", "8b", 0.0924, 0.3693, 0.3632], ["H", "8b", 0.1322, 0.0269, 0.4807], ["H", "8b", 0.1431, 0.4119, 0.8071], ["H", "8b", 0.2087, 0.1048, 0.2698], ["H", "8b", 0.2173, 0.4956, 0.5893], ["H", "8b", 0.2515, 0.3387, 0.3249], ["C", "8b", 0.0546, 0.414, 0.3074], ["C", "8b", 0.0848, 0.1688, 0.7734], ["C", "8b", 0.1328, 0.215, 0.6554], ["C", "8b", 0.1517, 0.1282, 0.5047], ["C", "8b", 0.1574, 0.3462, 0.688], ["C", "8b", 0.1944, 0.1724, 0.387], ["C", "8b", 0.1993, 0.3918, 0.5671], ["C", "8b", 0.2181, 0.3046, 0.4173], ["O", "4a", 0, 0.1739, 0.3393], ["O", "8b", 0.0599, 0.0575, 0.7189], ["O", "8b", 0.0703, 0.2383, 0.9211], ["S", "4a", 0, 0.3225, 0.4248]], "relaxed_in": "r²SCAN+rVV10", "starting_structure": "a measured one from the Crystallography Open Database"}, "values": {"electron_mass_mₑ": 14, "electron_masses_by_direction_mₑ": {"along a": 9.1, "along b": 18, "along c": 23}, "electron_density_of_states_mass_mₑ": 11, "effective_density_of_conduction_states_at_300_K_per_cm3": 8.9e+20, "conduction_bottom_at": "Γ", "distance_to_the_next_conduction_band_eV": 0.0, "hole_mass_mₑ": 6.3, "hole_masses_by_direction_mₑ": {"along c": 3.7, "along b": 4.9, "along a": "over 50"}, "hole_density_of_states_mass_mₑ": 5.4, "effective_density_of_valence_states_at_300_K_per_cm3": 3.1e+20, "valence_top_at": "zone-boundary point k = (0.5, 0.5, 0)", "distance_to_the_next_valence_band_eV": 0.07}, "ground_state": {"method": "r²SCAN+rVV10", "program": "dft", "energy_above_hull_meV_per_atom": 155, "magnetic_order": "none"}, "notes_on_the_results": {"notes": ["Holes, whose edge lies at the zone-boundary point k = (0.5, 0.5, 0): 3.66 mₑ along c, 4.92 along b and 1300 along a, with a harmonic mean of 6.29. Their density-of-states mass, with all bands and valleys, is 5.37 mₑ. At the edge's own wavevector, the next band lies 0.23 eV lower. Among the states within 0.1 eV of the edge, that vertical distance falls to about 0.07 eV.", "The remaining notes are on the crystal's structure and ground state.", "Its volume ends 6% smaller than in the measured structure from which it began. The calculation leaves out thermal and zero-point expansion."], "on_the_method": {"known_error": "We have no test on bands as narrow as its electrons' and holes', whose masses depend strongly on the functional, and whose real carriers often hop as small polarons."}}, "run_times": {"this_property": ["r²SCAN+rVV10 single point with band energies, 6 runs (78 atoms, 12 k-points): from 8 s (bands at 1 k-point) to 4.3 min (bands at 320 k-points) on 16 vCPUs (AMD EPYC), summing to 12 min.", "BoltzTraP2, band interpolation and Boltzmann transport (78 atoms, 11 bands, 184 irreducible k-points): 4 s on 4 vCPUs (AMD EPYC).", "Together these used 3.2 vCPU-hours."]}}